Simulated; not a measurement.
{"formula": "Sn(SeO3)2", "space_group": "Pa-3", "property": "infrared spectrum", "method": {"name": "r²SCAN, from the harmonic vibrations at Γ and the Born charges", "program": "dft", "known_error": "In our tests of r²SCAN on 200 measured infrared and Raman lines of 41 crystals, half of the frequencies were within 1.6% and nine in ten within 7%, soft ones worst, but no intensity was compared with a measurement."}, "notes": ["By symmetry, the optical modes are 4Ag + 4Eg + 12Tg, seen in Raman spectra alone; 14Tu, seen in infrared spectra alone; and 5Au + 5Eu, seen in neither.", "Only a few kinds of bond are examined in naming a mode's motion, so it may also stretch others.", "The lines are at their harmonic, transverse frequencies. Stability away from Γ wasn't calculated. Intensities are areas, averaged over directions and for a mole of the formula as it's written. A relative one has the largest as 100, and is null where symmetry forbids the line. Only the main shares of the kinetic energy are given.", "The values leave out spin–orbit coupling.", "The remaining notes are on the crystal's structure and ground state.", "The gap in r²SCAN is typically 20 to 30% too narrow, by our tests."], "structure": {"cell": {"a": 8.226}, "sites": [["Sn", "4a", 0, 0, 0], ["Se", "8c", 0.3332, 0.3332, 0.3332], ["O", "24d", 0.0332, 0.7446, 0.465]], "relaxed_in": "r²SCAN", "starting_structure": "a calculated one from the Materials Project"}, "values": {"infrared_active_lines": 14, "strongest_line_cm-1": 726, "its_intensity_km_per_mol": 3562, "total_intensity_km_per_mol": 5848, "highest_polar_longitudinal_frequency_cm-1": 867, "lines": [{"frequency_cm-1": 47, "symmetry": "Tg", "relative_intensity": null, "raman_active": true, "kinetic_energy": "O 79%, Se 21%", "motion": "turns SeO₃ groups"}, {"frequency_cm-1": 69, "symmetry": "Eu", "relative_intensity": null, "raman_active": false, "kinetic_energy": "Se 46%, Sn 33%, O 21%", "motion": "shifts SeO₃ groups"}, {"frequency_cm-1": 76, "symmetry": "Tu", "relative_intensity": 0, "raman_active": false, "kinetic_energy": "Sn 36%, Se 34%, O 30%"}, {"frequency_cm-1": 93, "symmetry": "Ag", "relative_intensity": null, "raman_active": true, "kinetic_energy": "Se 71%, O 29%", "motion": "shifts SeO₃ groups"}, {"frequency_cm-1": 94, "symmetry": "Au", "relative_intensity": null, "raman_active": false, "kinetic_energy": "O 41%, Se 37%, Sn 21%", "motion": "shifts SeO₃ groups"}, {"frequency_cm-1": 101, "symmetry": "Tg", "relative_intensity": null, "raman_active": true, "kinetic_energy": "Se 66%, O 34%", "motion": "shifts SeO₃ groups"}, {"frequency_cm-1": 122, "symmetry": "Tg", "relative_intensity": null, "raman_active": true, "kinetic_energy": "Se 72%, O 28%", "motion": "shifts SeO₃ groups"}, {"frequency_cm-1": 128, "symmetry": "Tu", "relative_intensity": 0, "raman_active": false, "kinetic_energy": "Se 69%, O 20%", "motion": "shifts SeO₃ groups"}, {"frequency_cm-1": 129, "symmetry": "Tu", "relative_intensity": 0, "raman_active": false, "kinetic_energy": "O 82%, Se 16%", "motion": "turns SeO₃ groups"}, {"frequency_cm-1": 131, "symmetry": "Au", "relative_intensity": null, "raman_active": false, "kinetic_energy": "O 51%, Se 34%, Sn 15%"}, {"frequency_cm-1": 165, "symmetry": "Eg", "relative_intensity": null, "raman_active": true, "kinetic_energy": "Se 75%, O 25%", "motion": "shifts SeO₃ groups"}, {"frequency_cm-1": 168, "symmetry": "Tu", "relative_intensity": 0, "raman_active": false, "kinetic_energy": "Sn 56%, O 32%"}, {"frequency_cm-1": 175, "symmetry": "Tg", "relative_intensity": null, "raman_active": true, "kinetic_energy": "Se 53%, O 47%", "motion": "shifts SeO₃ groups"}, {"frequency_cm-1": 181, "symmetry": "Tu", "relative_intensity": 2, "raman_active": false, "kinetic_energy": "Sn 44%, Se 28%, O 28%"}, {"frequency_cm-1": 191, "symmetry": "Ag", "relative_intensity": null, "raman_active": true, "kinetic_energy": "O 98%", "motion": "turns SeO₃ groups"}, {"frequency_cm-1": 192, "symmetry": "Eu", "relative_intensity": null, "raman_active": false, "kinetic_energy": "Sn 45%, O 31%, Se 24%"}, {"frequency_cm-1": 225, "symmetry": "Au", "relative_intensity": null, "raman_active": false, "kinetic_energy": "Sn 56%, O 40%"}, {"frequency_cm-1": 237, "symmetry": "Tu", "relative_intensity": 0, "raman_active": false, "kinetic_energy": "Sn 59%, Se 22%, O 19%"}, {"frequency_cm-1": 238, "symmetry": "Eg", "relative_intensity": null, "raman_active": true, "kinetic_energy": "O 98%"}, {"frequency_cm-1": 265, "symmetry": "Tu", "relative_intensity": 17, "raman_active": false, "kinetic_energy": "O 81%"}, {"frequency_cm-1": 266, "symmetry": "Tg", "relative_intensity": null, "raman_active": true, "kinetic_energy": "O 95%"}, {"frequency_cm-1": 274, "symmetry": "Eu", "relative_intensity": null, "raman_active": false, "kinetic_energy": "O 89%"}, {"frequency_cm-1": 279, "symmetry": "Tu", "relative_intensity": 7, "raman_active": false, "kinetic_energy": "O 91%"}, {"frequency_cm-1": 291, "symmetry": "Tg", "relative_intensity": null, "raman_active": true, "kinetic_energy": "O 95%"}, {"frequency_cm-1": 430, "symmetry": "Tg", "relative_intensity": null, "raman_active": true, "kinetic_energy": "O 89%"}, {"frequency_cm-1": 431, "symmetry": "Eg", "relative_intensity": null, "raman_active": true, "kinetic_energy": "O 93%", "motion": "bends SeO₃ groups"}, {"frequency_cm-1": 434, "symmetry": "Tg", "relative_intensity": null, "raman_active": true, "kinetic_energy": "O 84%, Se 16%"}, {"frequency_cm-1": 468, "symmetry": "Tu", "relative_intensity": 1, "raman_active": false, "kinetic_energy": "O 75%", "motion": "stretches Sn–O"}, {"frequency_cm-1": 473, "symmetry": "Eu", "relative_intensity": null, "raman_active": false, "kinetic_energy": "O 74%", "motion": "stretches Sn–O"}, {"frequency_cm-1": 482, "symmetry": "Tu", "relative_intensity": 1, "raman_active": false, "kinetic_energy": "O 76%", "motion": "stretches Sn–O"}, {"frequency_cm-1": 536, "symmetry": "Ag", "relative_intensity": null, "raman_active": true, "kinetic_energy": "O 79%, Se 21%", "motion": "bends SeO₃ groups"}, {"frequency_cm-1": 547, "symmetry": "Tu", "relative_intensity": 23, "raman_active": false, "kinetic_energy": "O 75%, Se 19%", "motion": "bends SeO₃ groups"}, {"frequency_cm-1": 559, "symmetry": "Au", "relative_intensity": null, "raman_active": false, "kinetic_energy": "O 75%, Se 19%", "motion": "bends SeO₃ groups"}, {"frequency_cm-1": 563, "symmetry": "Tg", "relative_intensity": null, "raman_active": true, "kinetic_energy": "O 82%, Se 18%", "motion": "bends SeO₃ groups"}, {"frequency_cm-1": 677, "symmetry": "Tg", "relative_intensity": null, "raman_active": true, "kinetic_energy": "O 85%", "motion": "stretches Se–O antisymmetrically"}, {"frequency_cm-1": 679, "symmetry": "Eg", "relative_intensity": null, "raman_active": true, "kinetic_energy": "O 84%, Se 16%", "motion": "stretches Se–O antisymmetrically"}, {"frequency_cm-1": 726, "symmetry": "Tu", "relative_intensity": 100, "raman_active": false, "kinetic_energy": "O 87%", "motion": "stretches Se–O antisymmetrically"}, {"frequency_cm-1": 731, "symmetry": "Eu", "relative_intensity": null, "raman_active": false, "kinetic_energy": "O 86%", "motion": "stretches Se–O antisymmetrically"}, {"frequency_cm-1": 738, "symmetry": "Tu", "relative_intensity": 11, "raman_active": false, "kinetic_energy": "O 86%", "motion": "stretches Se–O antisymmetrically"}, {"frequency_cm-1": 832, "symmetry": "Tg", "relative_intensity": null, "raman_active": true, "kinetic_energy": "O 90%", "motion": "stretches Se–O"}, {"frequency_cm-1": 859, "symmetry": "Au", "relative_intensity": null, "raman_active": false, "kinetic_energy": "O 92%", "motion": "stretches Se–O symmetrically"}, {"frequency_cm-1": 864, "symmetry": "Tg", "relative_intensity": null, "raman_active": true, "kinetic_energy": "O 91%", "motion": "stretches Se–O"}, {"frequency_cm-1": 866, "symmetry": "Tu", "relative_intensity": 0, "raman_active": false, "kinetic_energy": "O 92%", "motion": "stretches Se–O symmetrically"}, {"frequency_cm-1": 876, "symmetry": "Ag", "relative_intensity": null, "raman_active": true, "kinetic_energy": "O 94%", "motion": "stretches Se–O symmetrically"}]}, "ground_state": {"method": "r²SCAN", "program": "dft", "energy_above_hull_meV_per_atom": 0, "magnetic_order": "none"}, "notes_on_the_results": {"notes": ["The Born charges, as means over directions and each element's atoms, are 4.64 for Sn, 2.84 for Se and −1.72 for O. A line's dipole needn't follow from the mean Born charges, since their principal values run from 1.50 to 3.51 for Se and from −3.28 to −0.92 for O. A flat surface's strongest phonon polariton, at which the permittivity is −1, lies at 810 cm⁻¹."]}, "run_times": {"this_property": ["r²SCAN DFPT Γ-point phonons, permittivity and Born charges with their ground state (36 atoms, 3×3×3 k-mesh, further k-points of its own for the field's response): 83 s on 16 vCPUs (AMD EPYC)."]}}